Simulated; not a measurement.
{"fragment": "CO", "formula": "CO", "covered_by": "Al*, 24 in the cell, or 17.5 a nm²", "face": "γ-TiAl(110)", "about": "Part of a network of reactions for the thermal atomic layer deposition of TiAl on itself. The slab was cut from the crystal at rev-vdW-DF2's lattice (a = 2.808, c = 4.064 Å), and is 8.4 Å thick, with its lowest 57% of atoms held and Al outermost. Its indices are those of the usual four-atom cell, whose a is √2 times that one. In rev-vdW-DF2 it had the lowest surface energy, by only 1 to 3%, of 8 endings of 5 low-index faces that aren't polar, each in its smallest cell, at chemical potentials midway between those of the film's equilibria with its two neighbouring solids. In rev-vdW-DF2's tests of this slab with Cl, CO and an adatom, a finer k-mesh than the energies' moved an energy of adsorption by up to 0.02 eV (1.3%), a wider cell (where the site was the same) by 0.02 eV (1.4%), and more held layers by 0.09 eV (6.0%), where the percentages are of those energies' mean size. The film is taken to be this form of the crystal, though it may grow in another, or be amorphous. The clean slab has no moment in rev-vdW-DF2, but r²SCAN+rVV10 has a magnetic state that is 5 meV an atom lower, which isn't used.", "method": "Plane-wave PAW DFT in our DFT code. rev-vdW-DF2 made the structures and vibrations, from starts that learned potentials proposed, and r²SCAN+rVV10, optB88-vdW and RPBE are single points on those structures. optB88-vdW is close kin to rev-vdW-DF2, so their agreement shows little. RPBE has no dispersion, so it binds large fragments too weakly, to the slab and to each other. A star marks what is adsorbed. Energies are electronic, with no zero-point energy unless they say so. PET-MAD ran with D3 dispersion. The slab is Al48Ti36, with its lowest 48 atoms held, in a cell of 1.37 nm² by 27.5 Å, with a dipole correction. Its k-mesh is 2×2 shifted for structures and 3×3 for energies, which are extrapolated from a Gaussian smearing of 0.2 eV. Each energy had a search for lower electronic states. rev-vdW-DF2's also tested for a magnet, and the other methods have spin only where it found one. In a bond or a structure the slab's atoms are marked (s) and the layer's (l), and z is from the slab's highest atom under the layer alone. Atoms count as bonded within 1.22 times the sum of their covalent radii plus 0.1 Å, and hollows of different stacking aren't told apart. Wavenumbers are with the slab held still, so by the reduced mass the stretch of a bond to one of its atoms is too low, by up to about half where that atom is much the lighter. The layer is held still too, so the stretch of a heavy atom's bond to one of its light atoms can be several times too low. The layer serves as the surface. Its atoms stay near their places in the lowest arrangement found in which all touch the slab, and none of the slab's moves by over about 1.8 Å. Each energy is taken against that layer alone. Whatever the equation names is added to the whole layer. Whether such a layer would form, or last at a process's temperature, isn't tested here.", "the_layer_alone_in_rev-vdW-DF2": {"copies_by_their_bonds": {"Al to 4 Al and 1 Ti": 12, "Al to 1 Al": 12}, "contacts_of_bonding_length_between_copies": {"Al–Al": 72}}, "known_errors": ["Against 9 binding energies of H, O and small molecules on Ru, Rh and Ir, derived from measurements, the mean absolute error was 0.33 eV (29% of the mean size) in rev-vdW-DF2, 0.49 (43%) in r²SCAN+rVV10, 0.33 (29%) in optB88-vdW and 0.29 (25%) in RPBE. In rev-vdW-DF2, all of them were too strong. RPBE's error is mostly that of NH₃ and two alkanes, which it binds too weakly or not at all. In rev-vdW-DF2, 7 differences between them of over 0.2 eV (0.61 on average) were 25% off, and 100% had the right sign. So rev-vdW-DF2 missed our pass mark (0.2 eV and 25%, with differences under 50% off and 85% right in sign). Trends between faces are barely tested. No measured case had a halogen, a precursor or a large ligand, or was on Mo or a compound.", "That check is of clean faces. Among spectators only two values were checked, water's binding among O on Ru and CO's barrier to burning among O on Rh (with 0.44 of a layer, against the measured 0.5), and the mean absolute error was 0.18 eV (20% of the mean size) in rev-vdW-DF2, 0.33 (37%) in r²SCAN+rVV10, 0.18 (21%) in optB88-vdW and 0.27 (30%) in RPBE. These are too few for a pass.", "A lower arrangement may exist. A fragment that is no step's reactant has seldom had such a start.", "Of 161 random states and tops on covered faces, a search twice as long from another seed found one lower by over 0.1 eV for 29 (18%), by 1.12 eV at most, and only a higher one for 25. It found one for 1 of the 2 that had none.", "In 14 random cases with no spin in the narrower cells, VASP's r²SCAN+rVV10 gave the saddles' heights over their two ends within 0.008 eV of this program's on average (1.0% of their mean size), and 0.04 eV at worst."], "search": "The learned potential PET-MAD relaxed 40 starts, and then 16 changes to the lowest. Another learned potential relaxed the lowest again, with more starts. DFT relaxed 5 of the proposed structures.", "reaction": "CO(g) → CO*", "its_energy_eV": {"covered": {"rev-vdW-DF2": -0.73, "r²SCAN+rVV10": -0.71, "optB88-vdW": -0.82, "RPBE": 0.09, "range": "0.91 eV, 155% of their mean size (0.11 eV without RPBE)", "signs": "differ, but only by RPBE's"}, "clean": {"rev-vdW-DF2": -1.6, "r²SCAN+rVV10": -1.69, "optB88-vdW": -1.58, "RPBE": -0.9}}, "rise_from_the_clean_face_eV": {"rev-vdW-DF2": 0.87, "r²SCAN+rVV10": 0.99, "optB88-vdW": 0.76, "RPBE": 0.99, "range": "0.23 eV, 25% of their mean size (0.23 eV without RPBE)", "signs": "agree"}, "in_rev-vdW-DF2": {"bonded": "C to 3 Al; O to 2 Al", "bonded_on_the_clean_face": "C to 2 Al and 2 Ti; O to 1 Al", "bonds_to_the_slab_Å": {"C1–Al(l)": [2.03, 2.04, 2.04], "O2–Al(l)": [1.94, 1.94]}, "own_bonds_Å": {"C1–O2": 1.51}, "bader_charge_e": -2.99, "bader_charges_e": {"C1": -1.6, "O2": -1.39}, "work_function_eV": {"the_layer_alone": 4.44, "with_it": 4.37}, "wavenumbers_cm-1": "279 311 353 462 491 673", "structure_Å": "C1 0.00 0.00 3.10; O2 1.41 0.01 3.66; Al(l) -1.29 -1.56 2.91; Al(l) -1.30 1.55 2.89; Al(l) 0.34 -0.01 1.10; Al(l) 2.28 -1.52 2.85; Al(l) 2.27 1.56 2.86"}, "run_times": ["a search for a fragment's layers with the learned potential PET-MAD (114 atoms): 3,559 s on 16 vCPUs (AMD EPYC).", "anneals by molecular dynamics, and relaxations with a learned potential, and not DFT (108 atoms): 106 s on one shared H100.", "relaxations with a learned potential, and not DFT, 2 runs (108 to 110 atoms): 1 to 10 s each on one shared H100.", "rev-vdW-DF2 relaxation of a slab in our DFT code, 7 runs (108 to 110 atoms): 40 to 192 s each on 16 vCPUs (AMD EPYC, Intel Xeon).", "rev-vdW-DF2 single point on a slab in our DFT code, with a search for lower electronic states, 4 runs (108 to 110 atoms): 56 to 735 s each on 16 vCPUs (AMD EPYC, Intel Xeon).", "a search for a fragment's poses with the learned potential PET-MAD (110 atoms): 194 s on 16 vCPUs (Intel Xeon).", "r²SCAN+rVV10 single point on a slab in our DFT code, with a search for lower electronic states, 2 runs (108 to 110 atoms): 217 to 245 s each on 16 vCPUs (AMD EPYC).", "optB88-vdW single point on a slab in our DFT code, with a search for lower electronic states, 2 runs (108 to 110 atoms): 52 to 111 s each on 16 vCPUs (AMD EPYC, Intel Xeon).", "RPBE single point on a slab in our DFT code, with a search for lower electronic states, 2 runs (108 to 110 atoms): 77 to 107 s each on 16 vCPUs (Intel Xeon).", "rev-vdW-DF2 force constants of an adsorbate by finite differences in our DFT code (110 atoms): 202 s on 16 vCPUs (AMD EPYC)."]}